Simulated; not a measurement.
{"formula": "AgCuCdSiTe4", "space_group": "I-4", "property": "doping limits", "method": {"name": "r²SCAN+rVV10 supercells of the charged native defects, at one k-point, corrected for their size, and set against HSE06's band edges", "program": "VASP 6.6.1, with our DFT code for the band edges and the permittivity, and pydefect 0.10.1 for the correction", "known_error": "Where two crystals' limits differed by 0.75 eV or more, the one with the lower value had reached the higher measured carrier density in 26 of 26 p-type pairs, mostly against three oxides, and 36 of 47 n-type ones, and in wide gaps the limits can be too hopeful by 0.7 eV or more."}, "notes": ["A limit is the Fermi level at which the first of these native defects costs nothing, and says nothing of whether a dopant dissolves or is shallow.", "The remaining notes are on the crystal's structure and ground state.", "r²SCAN+rVV10 puts Cu's and Ag's filled d levels too high, so such a compound's gap is typically 0.6 to 1.1 eV too narrow, and can close.", "With spin–orbit coupling a gap in r²SCAN+rVV10 is usually too narrow, so it needn't be nearer the real one than the gap without."], "caution": "Some of these results are doubtful; see the notes after them.", "structure": {"cell": {"a": 6.231, "c": 12.021}, "sites": [["Ag", "2a", 0, 0, 0], ["Cu", "2b", 0, 0, 0.5], ["Cd", "2c", 0, 0.5, 0.25], ["Si", "2d", 0, 0.5, 0.75], ["Te", "8g", 0.2151, 0.2581, 0.6214]], "relaxed_in": "r²SCAN+rVV10", "starting_structure": "a calculated one from the Open Quantum Materials Database"}, "values": {"host_band_gap_eV": 1.16, "p_type_limit_above_valence_band_eV": 0.03, "n_type_limit_below_conduction_band_eV": 0.8, "growth_for_these_limits": "the only one that competing phases leave", "are_only_lower_bounds": true}, "ground_state": {"method": "r²SCAN+rVV10", "program": "our DFT code", "energy_above_hull_meV_per_atom": 12, "magnetic_order": "none"}, "notes_on_the_results": {"notes": ["The limits are from vacancies of Ag, Cu, Cd, Si and Te; the vacancy of a whole SiTe₄ ion; interstitial Ag, Cu, Cd, Si and Te; the antisites Te on Ag, Te on Cu, Te on Cd, Te on Si, Ag on Te, Cu on Te, Cd on Te, Cd on Ag, Cd on Cu, Si on Ag, Si on Cu, Si on Cd, Ag on Cd, Cu on Cd, Cu on Si, Cd on Si and Si on Te. Net charges are in brackets, with any spin. With its electrons paired, each is taken at its usual charges, or, if it has none, at growing charges of both signs, up to one that is too great for it, and beyond 4 only as far as its ions' full charges lead. Unpaired electrons are tried where one of those states has a level for them. A listed state needn't be the defect's stable one anywhere in the gap, and at a high charge may include carriers that the host traps beside it. No molecular ion was calculated as an interstitial. The supercell has 48 atoms, and its images lie 11.5 Å apart. There, at one mean-value k-point, away from Γ, VASP relaxed 93 defect structures with PBEsol, and then, with r²SCAN+rVV10, each defect's best at each charge that it held. A relaxation stops, often at its first step in the second functional, once it is predicted to gain under 4 meV more in the first or 8 meV in the second, and that gain is counted. One that runs out of steps may have up to 50 meV left. The size correction (after Kumagai and Oba) uses a static permittivity of 11.9 to 12.7 by axis.", "Aligned by the mean electrostatic potential, HSE06's valence-band top lies 0.37 eV below r²SCAN+rVV10's, and its conduction-band bottom 0.15 eV above r²SCAN+rVV10's, whose gap is 0.64 eV with the supercell's settings. These values leave out spin–orbit coupling, which narrows the ground state's gap by 0.18 eV. The chemical potentials are bounded by the crystal's competing phases, calculated in our DFT code with r²SCAN+rVV10 at 0 K. Any lower form of its own formula is ignored. These energies put the crystal 12 meV per atom above its competing phases of other formulas, which is within the functional's error, so it is taken as level with them, which narrows the chemical potentials' range or fixes them.", "p-type limit: 0.03 eV, counted from the valence-band top into the gap. With the Fermi level there, Cd on Ag (+) costs nothing. By HSE06's edges that is too near the edge to tell whether p-type doping is hindered. This is with chemical potentials, counted from the elements at 0 K, of −0.12 eV for Ag, −0.22 eV for Cu, −1.02 eV for Cd, −0.23 eV for Si and −0.01 eV for Te, in equilibrium with solid CdTe from the Materials Project, solid Si₂Te₃ from our own calculations, solid SiTe₂ (structure by analogy), solid Ag₈SiTe₆ from Alexandria and solid Cu₃SiTe₄ from Alexandria. The limit depends on how stable solid SiTe₂, solid Ag₈SiTe₆ and solid Cu₃SiTe₄ really are, for which only a predicted structure was used.", "In that growth, with the Fermi level at the valence-band top, the formation energies, in the order in which the donors would pin it, are −0.03 eV for Cd on Ag (+), 0.03 eV for Cd on Cu (+), 1.19 eV for Si on Cu (3+), 1.42 eV for Si on Ag (3+), 0.47 eV for interstitial Ag (+), 1.08 eV for Te on Cd (2+), 1.94 eV for Te on Ag (3+), 1.31 eV for interstitial Cd (2+), 0.68 eV for interstitial Cu (+), 2.19 eV for Te on Cu (3+), 1.49 eV for Si on Cu (2+, spin 1/2), 1.53 eV for Si on Ag (2+, spin 1/2), 1.62 eV for Si on Cd (2+), 2.03 eV for interstitial Si (2+), 1.07 eV for Si on Cd (+, spin 1/2), 1.14 eV for Te on Si (+, spin 1/2), 1.34 eV for Te on Cu (+), 1.36 eV for Te on Ag (+), 5.49 eV for the SiTe₄ vacancy (4+), 2.81 eV for the Te vacancy (2+), 3.00 eV for Cd on Te (2+), 1.81 eV for Ag on Te (+), 6.34 eV for the SiTe₄ vacancy (3+, spin 1/2), 2.20 eV for interstitial Cd (+, spin 1/2), 2.54 eV for the Te vacancy (+, spin 1/2), 2.73 eV for interstitial Si (+, spin 1/2), 2.89 eV for Cd on Te (+, spin 1/2) and 2.98 eV for Cu on Te (+). Where a defect costs more at a greater charge, by these energies it never takes that charge with the Fermi level in the gap. Cd on Ag (+) has 4 Te at 2.82 Å, where Ag had 4 Te at 2.75 Å.", "n-type limit: 0.80 eV, counted from the conduction-band bottom into the gap. With the Fermi level there, the Cu vacancy (−) costs nothing. This is in the same growth. The limit depends on how stable solid Si₂Te₃, solid Ag₈SiTe₆ and solid Cu₃SiTe₄ really are, for which only a predicted structure was used.", "In that growth, with the Fermi level at the conduction-band bottom, the formation energies, in the order in which the acceptors would pin it, are −0.80 eV for the Cu vacancy (−), −0.70 eV for Ag on Cd (−), −0.65 eV for the Ag vacancy (−), −0.47 eV for Cu on Cd (−), −0.79 eV for the Cd vacancy (2−), −0.18 eV for Cd on Si (2−), −0.05 eV for Cu on Si (2−, spin 1/2), 0.14 eV for Cu on Si (3−), 0.70 eV for the Si vacancy (3−, spin 1/2), 1.09 eV for the Si vacancy (4−), 0.53 eV for Cd on Si (−, spin 1/2), 1.70 eV for Si on Te (2−), 2.65 eV for Cu on Te (3−), 2.88 eV for Ag on Te (3−), 1.93 eV for the Te vacancy (2−), 3.01 eV for interstitial Te (3−, spin 1/2), 4.29 eV for Cd on Te (4−), 2.26 eV for interstitial Te (2−), 2.54 eV for Cu on Te (2−, spin 1/2), 3.94 eV for Cd on Te (3−, spin 1/2), 2.63 eV for Ag on Te (2−, spin 1/2), 3.02 eV for Cd on Te (2−), 1.75 eV for Si on Te (−, spin 1/2), 1.99 eV for the Te vacancy (−, spin 1/2), 2.19 eV for Ag on Te (−), 2.24 eV for interstitial Te (−, spin 1/2), 2.27 eV for Cu on Te (−) and 2.99 eV for Cd on Te (−, spin 1/2). Where a defect costs more at a greater charge, by these energies it never takes that charge with the Fermi level in the gap. Around the Cu vacancy (−), its 4 nearest Te (at first 2.55 Å away) move about 0.15 Å inwards.", "Interstitial Si (4+), interstitial Si (3+), Te on Ag (2+), Te on Cu (2+), Te on Cd (4+), Te on Cd (+), Te on Cd (3+), Te on Si (2+), Ag on Te (3+), Ag on Te (2+), Cu on Te (3+), Cu on Te (2+), Cd on Te (4+) and Cd on Te (3+) are left out, since each doesn't hold that charge here, and takes electrons from the valence band or from distant atoms. Whether a defect holds a charge was tested only in PBEsol or r²SCAN, so a state that is left out might be held with the Fermi level between r²SCAN's band edge and HSE06's. The p-type limit lies beyond r²SCAN's own band edge, so such a state could pin the Fermi level sooner. Ag on Cu and Cu on Ag weren't calculated, being neutral at the ions' usual charges. But such an added ion may take another charge, so a limit may be too hopeful. A hole or an electron in a wide orbital that is made of a band's own states is taken to move with that band's edge from r²SCAN to HSE06. The formation energies above include that change, which is 0.75 eV for the Te vacancy (2+), 0.37 eV for the Te vacancy (+, spin 1/2), 0.15 eV for the SiTe₄ vacancy (3+, spin 1/2), 0.75 eV for Cu on Te (+), 0.75 eV for Cd on Te (2+), 0.37 eV for Cd on Te (+, spin 1/2), 0.75 eV for Si on Cd (2+), 0.15 eV for interstitial Te (−, spin 1/2), 0.15 eV for interstitial Te (3−, spin 1/2), 0.15 eV for Cd on Te (3−, spin 1/2) and 0.37 eV for Cd on Si (−, spin 1/2)."]}, "run_times": {"this_property": ["Our DFT code, r²SCAN single point, 2 runs (8 atoms): 13 s (36 k-points) and 16 s (200 k-points) on 4 vCPUs.", "Our DFT code, r²SCAN single point with band energies, 3 runs (8 atoms): from 21 s (5×5×5 k-mesh, bands at 3 k-points) to 62 s (5×5×5 k-mesh, bands at 87 k-points) on 4 vCPUs (Intel Xeon), summing to 1.8 min.", "Our DFT code, HSE06 single point with band energies (8 atoms, 75 k-points, bands at 1 k-point): 65 s on 16 vCPUs (AMD EPYC).", "Our DFT code, HSE06 single point (8 atoms, 75 k-points): 52 s on 16 vCPUs (AMD EPYC).", "Our DFT code, r²SCAN DFPT Γ-point phonons, permittivity and Born charges with their ground state (8 atoms, 200 k-points, further k-points of its own for the field's response): 1.9 min on 16 vCPUs (AMD EPYC).", "pydefect, finite-size charge corrections, 152 runs: 2 to 4 s each on 4 vCPUs, summing to 6.8 min.", "Its runs, timed or not, include those on the perfect crystal, and any on an element, but not those behind its hull of competing phases."]}}